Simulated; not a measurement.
{"formula": "Sr2Mg3In4Al", "space_group": "P-4m2", "property": "Bader charges", "method": {"name": "r²SCAN, with Bader's analysis of the density", "program": "our DFT code", "known_error": "In our tests on over 100 crystals, our DFT code's and VASP's mean charges of an element differed by 0.01 e in the median, and by about 0.3 e at most, in perchlorates, where our DFT code's match a calculation with all the electrons."}, "notes": ["Sites are numbered by element in the order of the structure's list, and are given only where an element's atoms differ by 0.05 e or more.", "A Bader charge is not an oxidation state: in a salt it's usually smaller, and in an alloy it also counts how the atoms share the space.", "Our own script averages the atoms' charges, and gives any maximum of the density on a bond between two like atoms of a non-metal or metalloid to those atoms.", "Electrons between the atoms, as in an electride, count as an atom's unless the density has a maximum there."], "values": {"mean_charges_e": {"Sr": 1.35, "Mg": 1.33, "In": -1.69, "Al": 0.09}, "charges_of_unlike_sites_e": {"Mg1": 1.43, "Mg2": 1.28, "In1": -1.35, "In2": -1.35, "In3": -2.03}, "mean_basin_volumes_Å3": {"Sr": 22.3, "Mg": 9.5, "In": 43.3, "Al": 24.1}}, "structure": {"cell": {"a": 4.622, "c": 12.65}, "sites": [["Sr", "2g", 0, 0.5, 0.2432], ["Mg", "1a", 0, 0, 0], ["Mg", "2g", 0, 0.5, 0.6419], ["In", "1c", 0.5, 0.5, 0.5], ["In", "1d", 0, 0, 0.5], ["In", "2g", 0, 0.5, 0.8644], ["Al", "1b", 0.5, 0.5, 0]], "relaxed_in": "r²SCAN", "starting_structure": "a calculated one from the Alexandria database"}, "ground_state": {"method": "r²SCAN", "program": "our DFT code", "energy_above_hull_meV_per_atom": 46, "magnetic_order": "none"}, "run_times": {"this_property": ["Our DFT code, r²SCAN single point with Bader charges (10 atoms, 324 k-points): 30 s on 4 vCPUs (AMD EPYC)."]}}